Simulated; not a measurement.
{"formula": "Ag2CdSiTe2Se2", "space_group": "C2", "property": "point defect", "of": {"defect": "Li on Cd's site"}, "method": {"name": "r²SCAN+rVV10 supercell at one k-point, searched from several starting structures in PBEsol, corrected for its size, and set against HSE06's band edges", "program": "VASP 6.6.1, with our DFT code for the band edges and the permittivity, and pydefect 0.10.1 for the correction", "known_error": "Twenty-four acceptors' levels were 0.26 eV from measured ones on average, and mostly too deep; formation energies were 0.5 eV off for Schottky and Frenkel pairs, nearly all in halides, and a like calculation of neutral oxygen vacancies was 0.8 eV off."}, "notes": ["Charges from +1 to −1 were calculated, in a supercell of 48 atoms whose images lie 11.4 Å apart. There, at one mean-value k-point, away from Γ, VASP relaxed eight defect structures with PBEsol, and then, with r²SCAN+rVV10, the best at each charge that the defect held. A relaxation stops, often at its first step in the second functional, once it is predicted to gain under 4 meV more in the first or 8 meV in the second, and that gain is counted. One that runs out of steps may have up to 50 meV left. The size correction (after Kumagai and Oba) uses a static permittivity of 10.2 to 11.5 by axis.", "Only the nearest neighbours are listed, so longer bonds may be left out.", "The remaining notes are on the crystal's structure and ground state.", "r²SCAN+rVV10 puts Cu's and Ag's filled d levels too high, so such a compound's gap is typically 0.6 to 1.1 eV too narrow, and can close.", "With spin–orbit coupling a gap in r²SCAN+rVV10 is usually too narrow, so it needn't be nearer the real one than the gap without."], "caution": "Some of these results are doubtful; see the notes after them.", "values": {"host_band_gap_eV": 1.33, "stable_charges": [0, -1], "transition_levels": [{"charges": "0/-1", "above_valence_band_eV": 0.07, "below_conduction_band_eV": 1.26, "kind": "shallow acceptor"}], "formation_energy_with_fermi_level_at_valence_band_top_eV": {"0": 0.71, "-1": 0.78}, "formation_energy_with_fermi_level_in_mid_gap_eV": 0.12, "growth_for_these_energies": {"favours_the_defect": "most", "chemical_potentials_from_elements_at_0_K_eV": {"Li": -1.94, "Cd": -1.03}, "in_equilibrium_with": ["the phases into which the crystal would decompose, in its place", "elemental Te", "solid Ag₂Te from the Materials Project", "solid CdTe from the Materials Project", "solid SiSe₂ (structure by analogy)", "solid Ag₈SiTe₆ from Alexandria", "solid Li₂CdSiSe₄ from Alexandria"]}}, "structure": {"cell": {"a": 13.541, "b": 6.044, "c": 6.004, "beta": 114.75}, "sites": [["Ag", "4c", 0.2487, 0, 0.2842], ["Cd", "2a", 0, 0.533, 0], ["Si", "2b", 0, 0.051, 0.5], ["Te", "4c", 0.1277, 0.8039, 0.8387], ["Se", "4c", 0.1102, 0.253, 0.3738]], "relaxed_in": "r²SCAN+rVV10", "starting_structure": "a calculated one from the Open Quantum Materials Database"}, "ground_state": {"method": "r²SCAN+rVV10", "program": "our DFT code", "energy_above_hull_meV_per_atom": 60, "magnetic_order": "none"}, "notes_on_the_results": {"notes": ["Aligned by the mean electrostatic potential, HSE06's valence-band top lies 0.34 eV below r²SCAN+rVV10's, and its conduction-band bottom 0.20 eV above r²SCAN+rVV10's, whose gap is 0.79 eV with the supercell's settings. These values leave out spin–orbit coupling, which narrows the ground state's gap by 0.11 eV. Unless it is said below, a deep level stays put while those edges move, so its depth changes by that edge's shift.", "The level (0/−1) is shallow: no deeper state of its hole was found by a search that began in PBEsol, and a hydrogen-like model with a calculated band mass of 0.61 free-electron masses binds it by roughly 0.069 eV.", "At a charge of −1, it has 2 Se at 2.60 Å and 2 Te at 2.80 Å, where Cd had 2 Se at 2.71 Å and 2 Te at 2.83 Å.", "These energies put the crystal 60 meV per atom above its competing phases of other formulas, so it is taken as level with them, which narrows the chemical potentials' range or fixes them.", "With the Fermi level less than 0.55 eV below the conduction-band bottom its energy is below zero, so it would form until it had pushed the Fermi level back. No growth is in equilibrium with so unstable a crystal. Its own atoms' chemical potentials are on average 0.06 eV higher than those that are used, and one element's may be many times that, which would shift the formation energies, but not the levels."]}, "run_times": {"this_property": ["Our DFT code, r²SCAN single point, 2 runs (8 atoms): 10 s (48 k-points) and 22 s (200 k-points) on 4 vCPUs.", "Our DFT code, r²SCAN single point with band energies, 3 runs (8 atoms, 96 k-points): from 16 s (bands at 17 k-points) to 44 s (bands at 180 k-points) on 4 vCPUs, summing to 96 s.", "Our DFT code, HSE06 single point with band energies (8 atoms, 75 k-points, bands at 2 k-points): 2.4 min on 16 vCPUs (AMD EPYC).", "Our DFT code, HSE06 single point (8 atoms, 75 k-points): 1.8 min on 16 vCPUs (AMD EPYC).", "Our DFT code, r²SCAN single point with band energies (8 atoms, 100 k-points, bands at 4 k-points): 16 s on 4 vCPUs (AMD EPYC).", "Our DFT code, r²SCAN DFPT Γ-point phonons, permittivity and Born charges with their ground state (8 atoms, 96 k-points, 648-point k-mesh for the density and further k-points of its own for the field's response): 3.2 min on 16 vCPUs (AMD EPYC).", "pydefect, finite-size charge corrections, 7 runs: 1 to 2 s each on 4 vCPUs (AMD EPYC), summing to 13 s.", "Its runs, timed or not, include those on the perfect crystal, and any on an element, but not those behind its hull of competing phases."]}}